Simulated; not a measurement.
{"formula": "Tl2MoCl2F4", "space_group": "C2/m", "property": "magnetic ordering temperature, exchange couplings and magnons", "method": {"name": "r²SCAN+U (U = 2.7 eV on Mo) fit to collinear orders' energies, with a classical Monte Carlo", "program": "The DFT code and UppASD 6.0.2", "known_error": "On oxides and fluorides with a U it was mostly too low, and came within a quarter of the measured ordering temperature for 7 of 9 in our first test but only 1 of 11 in a second, where it gave 0.1 to 2 times the measured one, and it was far too high for a ferromagnetic iodide."}, "notes": ["These values belong to the calculated collinear order, which may well not be the real one, and another order would have others.", "The couplings are from the energies of collinear orders, with the relaxed crystal held. 18 runs were made, in cells of up to 36 atoms. The k-meshes have 12 to 36 points.", "The magnons are from linear spin-wave theory without anisotropy.", "The Curie–Weiss temperature is much rougher than an ordering temperature, and can have the wrong sign where couplings compete.", "A coupling's neighbours are the number of such pairs that an atom of its first site has, on average.", "With the same couplings, quantum spins S would have mean-field and Curie–Weiss temperatures (S + 1)/S times as large as these classical ones.", "With a U the couplings and magnons may still be too strong. Classical spins order too low, which can hide that in the temperature.", "The values leave out spin–orbit coupling.", "The remaining notes are on the crystal's structure and ground state.", "The gap in r²SCAN+U may be too narrow, but a U on Mo or W can also open a gap in a crystal that is really a metal.", "r²SCAN+U can choose the wrong magnetic order, or give one to a crystal that really has none."], "caution": "The crystal's structure or ground state is in some doubt; see the notes after the results.", "values": {"neel_temperature_K": 1.3, "mean_field_temperature_K": 1.9, "curie_weiss_temperature_K": -1.2, "model_keeps_the_order": true, "magnon_bandwidth_meV": 0.65, "fastest_magnon_speed_km_per_s": 0.37, "slowest_magnon_speed_km_per_s": 0.14, "mean_spins_with_what_they_induce_μB": {"Mo": 2.0}, "chief_couplings": [{"pair": "Mo–Mo", "distance_Å": 5.21, "neighbours": 2, "spins": "parallel", "J_meV": 0.04}, {"pair": "Mo–Mo", "distance_Å": 6.21, "neighbours": 2, "spins": "parallel", "J_meV": -0.02}, {"pair": "Mo–Mo", "distance_Å": 6.64, "neighbours": 4, "spins": "opposed", "J_meV": -0.11}, {"pair": "Mo–Mo", "distance_Å": 8.1, "neighbours": 4, "spins": "parallel", "J_meV": 0.01}, {"pair": "Mo–Mo", "distance_Å": 8.18, "neighbours": 4, "spins": "opposed", "J_meV": 0.01}, {"pair": "Mo–Mo", "distance_Å": 8.69, "neighbours": 4, "spins": "opposed", "J_meV": -0.01}]}, "structure": {"cell": {"a": 11.736, "b": 6.208, "c": 5.209, "beta": 94.07}, "sites": [["Tl", "4i", 0.3552, 0, 0.3362], ["Mo", "2a", 0, 0, 0], ["Cl", "4i", 0.1869, 0, 0.8158], ["F", "8j", 0.0536, 0.2249, 0.2369]], "relaxed_in": "r²SCAN+U (U = 2.7 eV on Mo)", "starting_structure": "a calculated one, made by putting other elements into a structure from the Materials Project or the Crystallography Open Database and relaxing it with the learned potential PET-OMat"}, "ground_state": {"method": "r²SCAN+U", "program": "dft", "energy_above_hull_meV_per_atom": 0, "magnetic_order": "antiferromagnetic", "kind_of_order_is_decided_in_this_method": false}, "notes_on_the_results": {"notes": ["They are fitted to E = −Σ J e·e over pairs of unit vectors, so a positive J favours parallel spins. There are 6 couplings, out to 8.7 Å, which take in those of longer bonds. The fit misses the energies by 0.00 meV per spin, where those energies span 0.55 meV per spin.", "All of one atom's couplings add up to: Mo +0.49 meV. In such a sum each counts as positive where it favours this order. In the model, parallel spins lie 0.40 meV per spin above this order, with the structure held.", "In the model this order is stable against every small turn, so no spiral, canting or other order lies lower.", "The remaining notes are on the crystal's structure and ground state.", "The magnetic order is undecided, since the lowest states are too close to rank with confidence.", "The gap depends on the order: in r²SCAN+U and on the same k-points, another state, with a net moment of 2.0 μB per formula unit, has a gap that is 0.09 eV narrower."]}, "run_times": {"this_property": ["r²SCAN+U single point, 6 runs (18 atoms, 24 k-points, spin-polarised): 12 to 27 s each on 4 vCPUs (Intel Xeon), summing to 1.7 min.", "r²SCAN+U single point, 12 runs (spin-polarised): from 10 s (18 atoms, 24 k-points) to 37 s (36 atoms, 18 k-points) on 16 vCPUs, summing to 3.8 min.", "UppASD, classical Heisenberg Monte Carlo temperature scan with the model's ground state and spin waves (2 spins and 20 couplings per cell, supercells of some thousands of spins): 15 s on 16 vCPUs (Intel Xeon).", "Together these used 71 vCPU-minutes."]}}